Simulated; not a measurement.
{"formula": "BaTbMn2O5", "space_group": "P4/nmm", "property": "relaxed structure and formation energy", "method": {"name": "r²SCAN+U (U = 1.7 eV on Mn)", "program": "our DFT code", "known_error": "On oxides and halides with a U in our tests, it missed measured formation enthalpies by 0.03 eV per atom and volumes by 1% on average. Its competing phases and elements may have used any of our builds. Put on one zero, their energies agreed within 0.13 meV per atom in nine of ten, but about one magnetic run in fifty ended in another state."}, "notes": ["A learned potential took the relaxation's first steps, and DFT finished it. No distortion of lower symmetry was looked for, except any that an order of spins or orbitals brings, so the crystal may be unstable against one.", "The hull is built from a list of measured and predicted phases of these elements, in the same method. Most of those were relaxed by a learned potential and then loosely by DFT, which in a few left the potential's cell as it was.", "The energies of the metals with a U, and of O₂, F₂ and Cl₂, each have a shift that is fitted to measured formation enthalpies.", "A label such as Mn1 counts that element's sites, in the structure's order.", "Tb is calculated as trivalent, with its 4f electrons held in the core, so their moment and levels are left out. Its PAW file is pslibrary's, regenerated with an added f projector that was set by agreement with VASP.", "r²SCAN+U can choose the wrong magnetic order, or give one to a crystal that really has none."], "caution": "Some of these results are doubtful; see the notes after them.", "values": {"formation_energy_eV_per_atom": -2.844, "energy_above_hull_meV_per_atom": 0, "band_gap_eV": 0.0, "states_at_fermi_level_per_eV_per_atom": 0.07, "unenhanced_sommerfeld_coefficient_mJ_per_K2_per_mol_of_atoms": 0.16, "density_g_per_cm3": 6.83, "volume_Å3_per_atom": 13.13, "magnetic_order_without_4f_moments": "antiferromagnetic", "kind_of_order_is_decided_in_this_method": true, "net_moment_without_4f_moments_μB_per_formula_unit": 0.0, "dimensions_of_bonding": 3, "is_polar": false, "nearest_neighbours_Å": {"Mn–O": 1.94, "Tb–O": 2.42, "Ba–O": 2.79}, "neighbours": {"Ba": "12 O (4 at 2.79 and 8 at 3.10 Å) [BaO₁₂ cuboctahedron]", "Tb": "8 O at 2.42 Å [TbO₈ cube]", "Mn1": "5 O (1 at 2.02 and 4 at 2.06 Å) [MnO₅ square pyramid]", "Mn2": "5 O (4 at 1.94 and 1 at 2.05 Å) [MnO₅ square pyramid]", "O1": "2 Mn at 2.02 and 2.05 Å (180° apart) and 4 Ba at 2.79 Å", "O2": "2 Mn at 1.94 and 2.06 Å (159° apart), 2 Tb at 2.42 Å and 2 Ba at 3.10 Å"}, "shortest_distances_of_other_pairs_Å": {"Tb–Mn": 3.27, "Ba–Mn": 3.42, "Mn–Mn": 3.55, "Ba–Tb": 3.81, "Ba–Ba": 3.94, "Tb–Tb": 3.94}, "lowest_mixture_of_other_formulas": [{"formula": "Ba2Mn2O5", "space_group": "Ama2", "share_of_atoms": 0.5, "formation_energy_eV_per_atom": -2.559, "structure_is_from": "our own calculations"}, {"formula": "Tb2O3", "space_group": "Ia-3", "share_of_atoms": 0.278, "formation_energy_eV_per_atom": -3.953, "structure_is_from": "the Materials Project"}, {"formula": "MnO", "space_group": "Fm-3m", "share_of_atoms": 0.222, "formation_energy_eV_per_atom": -1.97, "structure_is_from": "the Materials Project"}], "energy_above_that_mixture_meV_per_atom": -29}, "structure": {"origin_choice": 2, "cell": {"a": 5.571, "c": 7.615}, "sites": [["Ba", "2a", 0.75, 0.25, 0], ["Tb", "2b", 0.75, 0.25, 0.5], ["Mn", "2c", 0.25, 0.25, 0.2602], ["Mn", "2c", 0.25, 0.25, 0.7259], ["O", "2c", 0.25, 0.25, 0.9953], ["O", "8j", 0.0063, 0.0063, 0.685]], "relaxed_in": "r²SCAN+U (U = 1.7 eV on Mn)", "before_relaxation": {"source": "a calculated one from the Materials Project", "space_group": "P4/nmm", "origin_choice": 2, "cell": {"a": 5.631, "c": 7.85}, "sites": [["Ba", "2a", 0.75, 0.25, 0], ["Tb", "2b", 0.75, 0.25, 0.5], ["Mn", "2c", 0.25, 0.25, 0.2566], ["Mn", "2c", 0.25, 0.25, 0.7253], ["O", "2c", 0.25, 0.25, 0.9932], ["O", "8j", 0.0065, 0.0065, 0.6798]]}}, "notes_on_the_results": {"notes": ["The states at the Fermi level are averaged over about 0.1 eV. Its bands overlap so little that this average may be what gives it most of them, so they and the Sommerfeld coefficient are only rough.", "Through its 12 O, Ba shares faces with 4 Ba, 2 Tb and 8 Mn, and corners with 4 Ba and 8 Tb. Through its 8 O, Tb shares faces with 2 Ba, edges with 4 Tb and 8 Mn, and corners with 8 Ba. Through its 5 O, each Mn shares faces with 4 Ba, edges with 4 Tb, and corners with 5 Mn (Mn–O–Mn 159 to 180°).", "The formation energy is relative to bcc Ba, hcp Tb (with weak ferromagnetic 5d moments in r²SCAN+U; another order or stacking of that metal may lie slightly lower), Mn's fitted energy and O₂'s fitted energy.", "Another structure of this formula, one from the Materials Project in space group P4/mmm, lies 1 meV per atom below the crystal, which counts as a tie, and has nearly the same volume.", "The relaxed crystal is itself among the listed phases, one from the Materials Project, and the Materials Project or the COD lists a sample in its space group.", "Formation energies here have false steps from one lanthanide to the next. In our tests against measurement, and relative to La₂O₃, the sesquioxides in plain r²SCAN are bound too weakly by 0.4 eV for each Pr, 0.25 for Nd and 0.1 for Sm, and too strongly for Tb to Tm. The steps are smaller in alloys. The energy above the hull mostly cancels these steps. These calculations overstate the lanthanides' contraction.", "The Mn ions lie on a symmetry axis and, by a rough count from the net moment, may have their d level partly filled, and no run started from a Jahn–Teller distortion that alternates from ion to ion. So r²SCAN+U could have missed a gap that needs such a distortion, or an order of the orbitals or charges.", "Occupations of the d shells' natural orbitals, out of 1 for each spin, with U = 1.7 eV on Mn: Mn1, majority 1.00, 0.99 × 2, 0.95, 0.91 and minority 0.13, 0.11, 0.06 × 2, 0.05; Mn2, majority 1.00, 0.99 × 2, 0.95, 0.57 and minority 0.22, 0.15, 0.08 × 3.", "The electrons with a U may settle in several states, and this is the lowest that a search found in this cell.", "It has no gap, as the valence and conduction bands overlap, by at least 0.17 eV.", "The crystal comes out as a metal with its U, which suits insulators: a U favours moments, and an order of charges or orbitals that would open a gap can be missed.", "r²SCAN+U can leave a compound of trivalent Mn without a gap, and in another magnetic order, where the real one is an insulating antiferromagnet."]}, "run_times": {"relaxation_and_ground_state": ["The learned potential PET-OMat, first guess at the structure, which DFT may not use (18 atoms): 13 s on 4 vCPUs (AMD EPYC).", "Our DFT code, r²SCAN+U single point, 12 runs (18 atoms, spin-polarised): from 15 s (36 k-points) to 37 s (108 k-points, light settings) on 4 vCPUs (AMD EPYC), summing to 4.7 min.", "Our DFT code, r²SCAN+U single point, 14 runs (spin-polarised): from 12 s (18 atoms, 180 k-points, light settings) to 81 s (36 atoms, 90 k-points, light settings) on 16 vCPUs, summing to 7.6 min.", "Our DFT code, r²SCAN+U search for the lowest filling of the orbitals, 2 runs (18 atoms, 18 k-points, spin-polarised, light settings): 14 to 41 s each on 4 vCPUs (AMD EPYC).", "Our DFT code, r²SCAN+U relaxation, 7 runs (spin-polarised): from 23 s (18 atoms, 72 k-points, 10 steps) to 47 s (36 atoms, 36 k-points, 12 steps) on 16 vCPUs (AMD EPYC), summing to 3.9 min.", "Our DFT code, r²SCAN+U single point with band energies, 3 runs (18 atoms, 392 k-points, spin-polarised): from 40 s (bands at 15 k-points) to 70 s (bands at 316 k-points) on 16 vCPUs (AMD EPYC), summing to 2.6 min.", "Together these used 4.1 vCPU-hours."]}}